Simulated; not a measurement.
{"formula": "RuO2", "space_group": "Pa-3", "property": "the elastic constants, and the bulk, shear and Young's moduli", "method": {"name": "small strains, starting from the crystal as relaxed in optB86b-vdW", "program": "VASP 6.6.1", "run_in": "optB86b-vdW", "as_run": ["VASP strained the relaxed crystal, in optB86b-vdW."], "in_general": "The cell is strained slightly along each independent direction, its atoms are relaxed, and the elastic constants are read from the stresses, in the ground state's own method and magnetic order. The moduli are Hill's means for a dense polycrystal at 0 K. They say how a perfect crystal gives at first, and nothing of when it yields or breaks. Our DFT code, VASP or ABINIT gives the forces and stresses, and our own scripts fit the constants to them. Outside our DFT code they also relax the atoms, and they correct VASP's stress for its cutoff."}, "notes": ["VASP strained the relaxed crystal, in optB86b-vdW."], "values": {"bulk_modulus_in_GPa": 297, "shear_modulus_in_GPa": 154, "Young's_modulus_in_GPa": 394}, "structure": {"cell": {"a": 4.849}, "sites": [["Ru", "4a", 0, 0, 0], ["O", "8c", 0.3515, 0.3515, 0.3515]], "relaxed_in": "optB86b-vdW", "starting_structure": "a calculated one from the Materials Project"}, "notes_on_the_results": {"notes": ["Elastic constants in GPa (atoms relaxed under strains of about 2%): C₁₁ = 481, C₁₂ = 205, C₄₄ = 166.", "A polycrystal, by Hill's mean: bulk modulus 297 GPa, shear modulus 154 GPa, Young's modulus 394 GPa, Poisson's ratio 0.28."]}, "run_times": {"this_calculation": ["The learned potential PET-OMat, finite-difference Hessian to precondition DFT's relaxation, 2 runs (12 atoms): 12 s each on 4 vCPUs (Intel Xeon).", "VASP, optB86b-vdW relaxation in a fixed cell for the elastic constants, 2 runs (12 atoms, 12×12×12 k-mesh, 3 steps): 28 to 36 min each on 16 vCPUs (AMD EPYC).", "Together these used 17 vCPU-hours."]}}